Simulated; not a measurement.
{"fragment": "CH3CH2CHC", "formula": "C4H6", "face": "RhAl(110)", "about": "Part of a network of reactions for the thermal atomic layer deposition of RhAl on itself. The slab was cut from the crystal at rev-vdW-DF2's lattice (a = 2.990 Å), and is 6.4 Å thick, with its lowest 50% of atoms held and Al and Rh outermost. In rev-vdW-DF2 it had the lowest surface energy of 8 endings of 5 low-index faces that aren't polar, each in its smallest cell, at chemical potentials midway between those of the film's equilibria with its two neighbouring solids. In rev-vdW-DF2's tests of this slab with Cl, CO and an adatom, a finer k-mesh than the energies' moved an energy of adsorption by up to 0.04 eV (2.3%), a wider cell (where the site was the same) by 0.009 eV (0.5%), and more held layers by 0.06 eV (3.7%), where the percentages are of those energies' mean size.", "method": "Plane-wave PAW DFT. rev-vdW-DF2 made the structures and vibrations, from starts that learned potentials proposed, and r²SCAN+rVV10, optB88-vdW and RPBE are single points on those structures. optB88-vdW is close kin to rev-vdW-DF2, so their agreement shows little, and RPBE has no dispersion, so it binds large fragments too weakly. A star marks what is adsorbed. Each fragment is alone in its cell on a clean face, where a film that grows is crowded and rough. Energies are electronic, with no zero-point energy unless they say so. The slab is Al32Rh32, with its lowest 32 atoms held, in a cell of 1.01 nm² by 25 Å, with a dipole correction. Its k-mesh is 2×2 shifted for structures and 3×3 for energies, which are extrapolated from a Gaussian smearing of 0.2 eV. Each energy had a search for lower electronic states. rev-vdW-DF2's also tested for a magnet, and the other methods have spin only where it found one. Free molecules and solids were relaxed in rev-vdW-DF2 too, in cells and meshes of their own, and each method has one cutoff for them and the slab. Atoms count as bonded within 1.22 times the sum of their covalent radii plus 0.1 Å, and hollows of different stacking aren't told apart. Wavenumbers are with the slab held still, so by the reduced mass the stretch of a bond to one of its atoms is too low, by up to about half where that atom is much the lighter.", "search": "The learned potential PET-MAD relaxed 112 starts, which were made by docking it at random sites. It then tried 64 changes to the lowest. Another learned potential relaxed 144 more starts. DFT relaxed 5 of the proposed structures.", "known_errors": ["Against 9 binding energies of H, O and small molecules on Ru, Rh and Ir, derived from measurements, the mean absolute error was 0.33 eV (29% of the mean size) in rev-vdW-DF2, 0.49 (43%) in r²SCAN+rVV10, 0.33 (29%) in optB88-vdW and 0.29 (25%) in RPBE. In rev-vdW-DF2, all of them were too strong. RPBE's error is mostly that of NH₃ and two alkanes, which it binds too weakly or not at all. In rev-vdW-DF2, 7 differences between them of over 0.2 eV (0.61 on average) were 25% off, and 100% had the right sign. So rev-vdW-DF2 missed our pass mark (0.2 eV and 25%, with differences under 50% off and 85% right in sign). Trends between faces are barely tested. No measured case had a halogen, a precursor or a large ligand, or was on Mo or a compound.", "A random 75 early fragments were searched again, about three times as hard and from another seed. In rev-vdW-DF2 that found a state over 0.1 eV lower (3% of a mean formation energy) in 6 of them, by at most 0.8 eV. The larger ones among them had had about 50 to 65 starts on PET-MAD, where later ones have 112."], "formation_energy_eV": {"reaction": "4 CH4(g) → CH3CH2CHC* + 5 H2(g)", "rev-vdW-DF2": 3.59, "r²SCAN+rVV10": 4.01, "optB88-vdW": 3.58, "RPBE": 4.71, "range": "1.13 eV, 28% of their mean size (0.43 eV without RPBE)", "signs": "agree"}, "in_rev-vdW-DF2": {"bonded": "C to 1 Al and 2 Rh", "bonds_to_the_slab_Å": {"C1–Rh(s)": [2.07, 2.08], "C1–Al(s)": [2.1]}, "own_bonds_Å": {"C1–C2": 1.35, "C2–C4": 1.5, "C4–C7": 1.53}, "bader_charge_e": -0.65, "bader_charges_e": {"C1": -0.71, "C2": -0.06, "C4": 0.05, "C7": 0.02}, "work_function_eV": {"clean": 5.05, "with_it": 4.53}, "d_band_centre_of_the_bonded_atoms_when_clean_eV": -1.61, "largest_move_of_a_slab_atom_Å": 0.15, "wavenumbers_cm-1": "40 72 105 142 203 236 313 380 429 541 752 788 869 997 1038 1080 1206 1230 1289 1359 1416 1440 1445 1503 2904 2925 2953 2978 2990 3012", "poses_and_their_eV_above_it_on_the_structures_mesh": [["C to 1 Al and 2 Rh; C to 1 Rh", 0.0], ["C to 1 Al and 2 Rh", 0.0], ["C to 1 Al and 2 Rh", 0.03], ["C to 1 Al and 2 Rh; C to 1 Rh", 0.06]], "structure_Å": "C1 0.00 0.00 1.29; C2 0.47 -0.34 2.51; H3 1.23 0.32 2.98; C4 0.03 -1.51 3.34; H5 -0.47 -1.11 4.25; H6 -0.73 -2.08 2.79; C7 1.20 -2.40 3.76; H8 0.85 -3.22 4.41; H9 1.68 -2.85 2.88; H10 1.96 -1.83 4.31; Al(s) 1.39 -0.96 0.05; Rh(s) 0.30 1.51 -0.10; Rh(s) -1.32 -0.77 -0.11"}, "run_times": ["a search for a fragment's poses with the learned potential PET-MAD (74 atoms): 308 s on 16 vCPUs (AMD EPYC).", "relaxations with a learned potential, and not DFT (74 atoms): 28 s on one shared H100.", "rev-vdW-DF2 relaxation of a slab, 6 runs (64 to 74 atoms): 21 to 288 s each on 16 vCPUs (AMD EPYC, Intel Xeon).", "rev-vdW-DF2 single point on a slab, with a search for lower electronic states, 4 runs (64 to 74 atoms): 12 to 175 s each on 16 vCPUs (AMD EPYC).", "r²SCAN+rVV10 single point on a slab, with a search for lower electronic states, 2 runs (64 to 74 atoms): 72 to 245 s each on 16 vCPUs (AMD EPYC).", "optB88-vdW single point on a slab, with a search for lower electronic states, 2 runs (64 to 74 atoms): 21 to 133 s each on 16 vCPUs (AMD EPYC, Intel Xeon).", "RPBE single point on a slab, with a search for lower electronic states, 2 runs (64 to 74 atoms): 18 to 26 s each on 16 vCPUs (AMD EPYC).", "rev-vdW-DF2 force constants of an adsorbate by finite differences in the DFT code, 2 runs (74 atoms): 416 to 452 s each on 16 vCPUs (AMD EPYC, Intel Xeon)."]}